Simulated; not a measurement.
{"step": "CH3CHOH* → CH3CHO* + H*", "face": "Ru(0001)", "about": "Part of a network of reactions for the thermal atomic layer deposition of Ru on itself. The slab was cut from the crystal at rev-vdW-DF2's lattice (a = 2.711, c = 4.276 Å), and is 6.4 Å thick, with its lowest 50% of atoms held. In rev-vdW-DF2's tests of this slab with Cl, CO and an adatom, a finer k-mesh than the energies' moved an energy of adsorption by up to 0.01 eV (0.5%), a wider cell (where the site was the same) by 0.01 eV (0.6%), and more held layers by 0.07 eV (3.3%), where the percentages are of those energies' mean size.", "method": "Plane-wave PAW DFT in our DFT code. rev-vdW-DF2 made the structures and vibrations, from starts that learned potentials proposed, and r²SCAN+rVV10, optB88-vdW and RPBE are single points on those structures. optB88-vdW is close kin to rev-vdW-DF2, so their agreement shows little, and RPBE has no dispersion, so it binds large fragments too weakly. A star marks what is adsorbed. Each fragment is alone in its cell on a clean face, where a film that grows is crowded and rough. Energies are electronic, with no zero-point energy unless they say so. The slab is Ru64, with its lowest 32 atoms held, in a cell of 1.02 nm² by 22.5 Å, with a dipole correction. Its k-mesh is 2×2 shifted for structures and 3×3 shifted for energies, which are extrapolated from a Gaussian smearing of 0.2 eV. Each energy had a search for lower electronic states. rev-vdW-DF2's also tested for a magnet, and the other methods have spin only where it found one. Wavenumbers are with the slab held still, so by the reduced mass the stretch of a bond to one of its atoms is too low, by up to about half where that atom is much the lighter. Reactants and products are each at their lowest found, and apart, from runs that aren't among those timed here. Atoms count as bonded within 1.22 times the sum of their covalent radii plus 0.1 Å, and hollows of different stacking aren't told apart.", "search": "The learned potential PET-MAD began 18 scans and 40 guesses with the bonds half made, and refined the lowest, which it also tried at 24 other places. Another learned potential climbed from 32 copies of the lowest tops. DFT tried 4 of the lowest paths, and a lower one may exist. Moves between sites and conformers are taken to be faster than the step. One calculator jumped between all these structures, which is the likely cause of any warning on its trajectory's energy.", "known_errors": ["Against 15 barriers of small molecules on Ru, Rh, Ir and NiAl, derived from measurements (three are those of functionals that match molecular beams, one of them RPBE), the mean absolute error was 0.41 eV (46% of the mean size) in rev-vdW-DF2, 0.50 (55%) in r²SCAN+rVV10, 0.35 (39%) in optB88-vdW and 0.16 (18%) in RPBE. On average rev-vdW-DF2 put the 7 from the gas 0.56 eV (77%) too low, the 5 splittings on the surface 0.29 eV (31%) too low and the 3 recombinations 0.28 eV (22%) too high. In rev-vdW-DF2, 29 differences between them of over 0.2 eV (0.87 on average) were 58% off, and 86% had the right sign. So rev-vdW-DF2 missed our pass mark (0.2 eV and 25%, with differences under 50% off and 85% right in sign). RPBE met it. Trends between faces are barely tested. No measured case had a halogen, a precursor or a large ligand, or was on Mo or a silicide.", "A random 162 steps were searched again on PET-MAD alone, about three times as hard and from another seed. In rev-vdW-DF2 its top was over 0.1 eV lower (about 14% of a typical barrier) in 24, and that much higher in 11. Only 10 of the lower ones were converged saddles that lead to the products, and those were at most 0.5 eV lower.", "As a test of the program alone, VASP made r²SCAN+rVV10 single points on the same structures for 1099 steps of smaller fragments without spin. Its barriers differed from our DFT code's by a mean 0.004 eV (0.6% of their mean size), and by at most 0.03."], "outcome": "The top is a saddle that was converged on DFT's forces, with a negative curvature along its mode. DFT relaxations from its two sides gave the structures before and after it. Those could stop at 0.05 eV/Å, so either may be a shelf and no true minimum.", "top_above_the_reactants_eV": {"rev-vdW-DF2": 0.71, "r²SCAN+rVV10": 0.8, "optB88-vdW": 0.76, "RPBE": 0.77, "range": "0.09 eV, 12% of their mean size (0.09 eV without RPBE)"}, "reaction_energy_eV": {"rev-vdW-DF2": -0.52, "r²SCAN+rVV10": -0.54, "optB88-vdW": -0.54, "RPBE": -0.43, "range": "0.11 eV, 22% of their mean size (0.02 eV without RPBE)", "signs": "agree"}, "rates": {"about": "By transition-state theory, at kT/h over the highest in free energy of the top and the two sides, with no tunnelling, diffusion or count of equivalent paths. Where two fragments meet, a constant is per site, and is to be multiplied by both coverages. The adsorbate's atoms vibrate harmonically on a rigid slab, with imaginary modes and those under 50 cm⁻¹ raised to that, which understates the entropy of what is loosely bound.", "°C": [200, 300, 400], "forward": {"rev-vdW-DF2_zero_point_change_to_the_top_eV": -0.24, "rev-vdW-DF2_prefactor_over_the_top_at_300_°C_per_s": "9.4e+12", "log10_rate_constant_per_s": {"rev-vdW-DF2": [7.9, 8.9, 9.5], "r²SCAN+rVV10": [7.0, 8.1, 8.9], "optB88-vdW": [7.4, 8.4, 9.2], "RPBE": [7.3, 8.4, 9.1], "range": [0.9, 0.8, 0.6], "range_without_RPBE": [0.9, 0.8, 0.6]}}, "backward": {"rev-vdW-DF2_zero_point_change_to_the_top_eV": -0.11, "rev-vdW-DF2_prefactor_over_the_top_at_300_°C_per_s": "1.4e+13", "log10_rate_constant_per_s": {"rev-vdW-DF2": [1.1, 3.2, 4.8], "r²SCAN+rVV10": [0.0, 2.3, 4.0], "optB88-vdW": [0.4, 2.7, 4.3], "RPBE": [1.5, 3.6, 5.1], "range": [1.5, 1.3, 1.1], "range_without_RPBE": [1.1, 0.9, 0.8]}}}, "in_rev-vdW-DF2": {"apart": {"CH3CHOH*": "C to 2 Ru; H to 1 Ru; O to 1 Ru", "CH3CHO*": "C to 1 Ru; O to 2 Ru", "H*": "H to 3 Ru"}, "along_the_path": {"before": {"eV_against_the_top_on_the_structures_mesh": -0.72, "parting_O7–H8_Å": 0.98, "bonded": "C to 2 Ru; H to 1 Ru; O to 1 Ru"}, "top": {"eV_against_the_top_on_the_structures_mesh": 0.0, "parting_O7–H8_Å": 1.38, "bonded": "C to 2 Ru; H to 1 Ru (×2); O to 1 Ru"}, "after": {"eV_against_the_top_on_the_structures_mesh": -1.19, "parting_O7–H8_Å": 3.42, "bonded": "C to 2 Ru; H to 1 Ru; O to 2 Ru; H to 3 Ru"}}, "at_the_top": {"bonds_to_the_slab_Å": {"C5–Ru(s)": [2.17, 2.42], "H6–Ru(s)": [1.88], "O7–Ru(s)": [2.15], "H8–Ru(s)": [1.89]}, "own_bonds_Å": {"C1–H2": 1.1, "C1–H3": 1.1, "C1–H4": 1.1, "C1–C5": 1.52, "C5–H6": 1.2, "C5–O7": 1.4}, "bader_charge_e": -0.42, "bader_charges_e": {"C1": 0.03, "H2": 0.02, "H3": 0.03, "H4": 0.01, "C5": 0.3, "H6": -0.04, "O7": -0.94, "H8": 0.17}, "work_function_eV": {"clean": 5.3, "with_it": 5.01}, "d_band_centre_of_the_bonded_atoms_when_clean_eV": -1.46, "largest_move_of_a_slab_atom_Å": 0.07, "wavenumbers_cm-1": "1337i 87 136 198 206 237 298 364 496 630 828 858 959 1013 1038 1071 1336 1396 1417 1426 1973 2920 2994 3020", "structure_Å": "C1 0.00 0.00 3.07; H2 -0.49 0.37 3.99; H3 1.09 0.14 3.17; H4 -0.21 -1.07 2.95; C5 -0.52 0.78 1.87; H6 -1.69 0.53 1.87; O7 -0.43 2.16 2.05; H8 0.74 2.56 1.44; Ru(s) -2.05 0.40 0.03; Ru(s) 0.61 0.37 0.06; Ru(s) -0.71 2.77 0.01; Ru(s) 2.00 2.73 0.04"}}, "run_times": ["a search for a fragment's poses with the learned potential PET-MAD (72 atoms): 508 s on 16 vCPUs (AMD EPYC).", "a search for a step's saddles with the learned potential PET-MAD (72 atoms): 378 s on 16 vCPUs (AMD EPYC).", "rev-vdW-DF2 search for a saddle and its ends in our DFT code, with the learned potential PET-MAD choosing the steps, 2 runs (72 atoms): 617 to 1,038 s each on 16 vCPUs (AMD EPYC).", "rev-vdW-DF2 relaxation of a slab in our DFT code (64 atoms): 29 s on 16 vCPUs (AMD EPYC).", "rev-vdW-DF2 single point on a slab in our DFT code, with a search for lower electronic states, 3 runs (64 to 72 atoms): 16 to 310 s each on 16 vCPUs (AMD EPYC).", "r²SCAN+rVV10 single point on a slab in our DFT code, with a search for lower electronic states, 2 runs (64 to 72 atoms): 130 to 194 s each on 16 vCPUs (AMD EPYC).", "optB88-vdW single point on a slab in our DFT code, with a search for lower electronic states, 2 runs (64 to 72 atoms): 32 to 69 s each on 16 vCPUs (AMD EPYC).", "RPBE single point on a slab in our DFT code, with a search for lower electronic states, 2 runs (64 to 72 atoms): 24 to 46 s each on 16 vCPUs (AMD EPYC).", "searches for saddles and their ends with a learned potential, and not DFT (72 atoms): 16 s on one shared H100.", "rev-vdW-DF2 force constants of an adsorbate by finite differences in our DFT code, 2 runs (72 atoms): 343 to 435 s each on 16 vCPUs (AMD EPYC)."]}